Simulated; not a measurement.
{"formula": "NaGaBr3", "space_group": "P2_1/m", "property": "spin–orbit splittings at the band edges", "method": {"name": "r²SCAN with spin–orbit coupling", "program": "dft", "known_error": "In our tests on 11 semiconductors with no atom heavier than tellurium, r²SCAN's split-off energies were typically 5% under the measured ones (in Carrier and Wei, arXiv:cond-mat/0403409), while its gaps are usually too narrow, and its spin splittings have had only one test against measurement (Sakano et al., arXiv:1205.3005)."}, "notes": ["The bands, and so the gap, were made self-consistent with spin–orbit coupling, with no atom moved.", "The crystal has an inversion, which with time reversal keeps every level twofold, so no band's spins are split.", "Coordinates of k are in the reciprocal axes of the conventional cell.", "The remaining notes are on the crystal's structure and ground state.", "The gap of a halide in r²SCAN+rVV10 is typically 25 to 35% too narrow, by our tests."], "structure": {"cell": {"a": 6.67, "b": 10.898, "c": 8.281, "beta": 90.97}, "sites": [["Na", "2a", 0, 0, 0], ["Na", "2d", 0.5, 0, 0.5], ["Ga", "2e", 0.0321, 0.25, 0.5355], ["Ga", "2e", 0.148, 0.25, 0.2604], ["Br", "2e", 0.6778, 0.25, 0.5756], ["Br", "2e", 0.8716, 0.25, 0.0699], ["Br", "4f", 0.1582, 0.0758, 0.6849], ["Br", "4f", 0.3516, 0.0797, 0.1814]], "relaxed_in": "r²SCAN+rVV10", "starting_structure": "a guess, made by putting other elements into another crystal's structure, and relaxing or resizing it with learned potentials"}, "values": {"r²SCAN_gap_without_the_coupling_eV": 3.62, "r²SCAN_gap_with_the_coupling_eV": 3.59, "valence_top_at": "near k = (0.12, 0.04, −0.42)", "conduction_bottom_at": "zone-boundary point k = (0, 0, 0.5)", "valence_spin_splitting_meV": 0, "valence_spin_splitting_coefficient_α_eV_Å": 0, "conduction_spin_splitting_meV": 0, "conduction_spin_splitting_coefficient_α_eV_Å": 0}, "ground_state": {"method": "r²SCAN+rVV10", "program": "dft", "energy_above_hull_meV_per_atom": 0, "magnetic_order": "none"}, "notes_on_the_results": {"notes": ["Without the coupling, neither edge is a threefold level that lies clear of the other bands, so no split-off energy is given."]}, "run_times": {"this_property": ["r²SCAN single point (20 atoms, 24 k-points): 15 s on 4 vCPUs (Intel Xeon).", "r²SCAN single point (20 atoms, 72 k-points): 24 s on 16 vCPUs (Intel Xeon).", "r²SCAN single point with band energies, 2 runs (20 atoms, 24 k-points): 7 s (bands at 18 k-points) and 27 s (bands at 68 k-points) on 16 vCPUs.", "r²SCAN+SOC single point with band energies (20 atoms, 24 k-points, with a search for the band edges over many further k-points): 18 s on 16 vCPUs (AMD EPYC).", "Together these used 21 vCPU-minutes."]}}